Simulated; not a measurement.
{"formula": "BaSr2Zn2Si2", "space_group": "R-3m", "property": "plasma frequency and Fermi velocity", "method": {"name": "r²SCAN+rVV10", "program": "The DFT code and BoltzTraP2 26.3.1", "known_error": "In our tests on 28 metals, its plasma frequencies missed the measured ones by 13% in the median and were mostly too high, most of all in the magnets Fe and FeSn, at 1.7 and 2.6 times the measured."}, "notes": ["BoltzTraP2 interpolated the bands from 264 irreducible k-points. The sums over the Fermi surface are at 300 K, without spin–orbit coupling. The plasma frequency is Drude's, unscreened. All electrons are taken to have one mean free path λ, which isn't calculated. Correlations that make electrons heavier are left out.", "These are the figures of the magnetic order that is given, and can change much with that order."], "caution": "The crystal's structure or ground state is in some doubt; see the notes after the results.", "values": {"plasma_frequency_eV": 1.82, "rms_fermi_velocity_1e5_m_per_s": 3.59, "resistivity_times_mean_free_path_1e-16_ohm_m2": 55.5, "lowest_plasma_frequency_eV": 1.54, "highest_plasma_frequency_eV": 1.94, "resistivity_times_mean_free_path_along_best_axis_1e-16_ohm_m2": 48.5, "resistivity_times_mean_free_path_along_worst_axis_1e-16_ohm_m2": 77.8, "spin_polarisation_of_current_percent": -2}, "structure": {"cell": {"a": 4.297, "c": 39.091}, "sites": [["Ba", "3a", 0, 0, 0], ["Sr", "6c", 0, 0, 0.118], ["Zn", "6c", 0, 0, 0.3965], ["Si", "6c", 0, 0, 0.2701]], "relaxed_in": "r²SCAN+rVV10", "starting_structure": "a calculated one from the Alexandria database"}, "ground_state": {"method": "r²SCAN+rVV10", "program": "dft", "energy_above_hull_meV_per_atom": 42, "magnetic_order": "ferromagnetic", "kind_of_order_is_decided_in_this_method": false}, "notes_on_the_results": {"notes": ["The plasma frequency is 1.94 eV in the ab plane and 1.54 along c, with a root mean square of 1.82.", "The resistivity times λ is 48.5 × 10⁻¹⁶ Ω m² in the ab plane and 77.8 along c, with a harmonic mean of 55.5.", "The mean plasma frequency is 1.27 eV for the majority spin and 1.30 eV for the minority spin, which add in squares. In these sums the two spins have 0.13 and 0.17 states per eV and atom, with root-mean-square velocities of 3.84 and 3.40 × 10⁵ m/s. With one relaxation time, the current's spin polarisation is 2%, in favour of the minority spin.", "The remaining notes are on the crystal's structure and ground state.", "The magnetic order is undecided, since no order with opposed spins was tried. DFT often gives a metal weak moments that the real one lacks, so this one's may not be real."]}, "run_times": {"this_property": ["r²SCAN+rVV10 single point with band energies, 5 runs (7 atoms, 432 k-points, spin-polarised): from 15 s (bands at 49 k-points) to 27 s (bands at 320 k-points) on 16 vCPUs (AMD EPYC), summing to 1.8 min.", "BoltzTraP2, band interpolation and Boltzmann transport, 3 runs (7 atoms): from 5 s (13 bands, 49 irreducible k-points) to 6 s (14 bands, 264 irreducible k-points) on 4 vCPUs (AMD EPYC), summing to 16 s.", "Together these used 29 vCPU-minutes."]}}